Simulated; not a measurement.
{"formula": "CaC2O4·3H2O", "space_group": "P-1", "property": "refractive index and optical absorption", "method": {"name": "r²SCAN+rVV10 by independent particles, moved to HSE06's gap, without excitons, local fields, phonons or spin–orbit coupling", "program": "dft", "known_error": "In our tests on 54 crystals with direct gaps over 1.2 eV, it missed the refractive index measured below the gap by 3% on average, while Abbe numbers were about a quarter too high, and absorption near the edge was often only half the measured."}, "notes": ["Local fields would lower the index and the absorption most for light polarised perpendicular to its layers. In our tests on four layered semiconductors, that index less the one within the layers was 0.2 to 0.6 too high, so a large birefringence may be half the real one, and a small one many times too small or of the wrong sign.", "Coordinates of k are in the reciprocal axes of the conventional cell.", "The remaining notes are on the crystal's structure and ground state.", "The gap in r²SCAN+rVV10 is typically 20 to 30% too narrow, by our tests."], "values": {"refractive_index_at_long_wavelengths": 1.54, "electronic_permittivity": 2.38, "refractive_index_at_589_nm": 1.56, "refractive_index_at_589_nm_by_polarisation": {"at 42° from a": 1.51, "at 37° from c": 1.57, "at 26° from b": 1.59}, "birefringence_at_long_wavelengths": 0.073, "birefringence_at_589_nm": 0.078, "abbe_number": 58, "onset_of_direct_absorption_at_1_per_μm_eV": 5.76, "onset_above_band_gap_eV": 0.32, "onset_of_direct_absorption_at_10_per_μm_eV": 6.44, "direct_absorption_at_589_nm_per_μm": 0, "efficiency_of_an_ideal_solar_cell_0.5_μm_thick_by_direct_absorption_percent": 0.0}, "structure": {"cell": {"a": 6.073, "b": 6.986, "c": 8.359, "alpha": 76.38, "beta": 69.31, "gamma": 69.67}, "sites": [["Ca", "2i", 0.0933, 0.2697, 0.1911], ["H", "2i", 0.1575, 0.2114, 0.836], ["H", "2i", 0.2139, 0.0013, 0.5769], ["H", "2i", 0.2671, 0.9793, 0.9137], ["H", "2i", 0.2918, 0.8481, 0.3722], ["H", "2i", 0.3766, 0.8107, 0.6694], ["H", "2i", 0.4629, 0.8664, 0.1847], ["C", "2i", 0.062, 0.398, 0.5489], ["C", "2i", 0.4193, 0.5759, 0.9446], ["O", "2i", 0.0721, 0.409, 0.6935], ["O", "2i", 0.1416, 0.2403, 0.475], ["O", "2i", 0.2207, 0.1225, 0.9312], ["O", "2i", 0.2311, 0.537, 0.9496], ["O", "2i", 0.2483, 0.8508, 0.6129], ["O", "2i", 0.2897, 0.8969, 0.2534], ["O", "2i", 0.4925, 0.7278, 0.8575]], "relaxed_in": "r²SCAN+rVV10", "starting_structure": "a measured one from the Crystallography Open Database"}, "ground_state": {"method": "r²SCAN+rVV10", "program": "dft", "energy_above_hull_meV_per_atom": 28, "magnetic_order": "none"}, "notes_on_the_results": {"notes": ["Every transition is moved up by 1.33 eV, which makes the least direct gap 5.47 eV, as in HSE06. The band gap in HSE06 is 5.44 eV, and without phonons nothing is absorbed between the two.", "The transition across r²SCAN+rVV10's least direct gap, at the zone-boundary point k = (0, 0.5, 0), is weak: its Kane energy 2|p|²/m is 0.03 eV, as a mean over polarisations. The first transition at that point whose mean Kane energy is 1 eV or more lies 1.22 eV higher.", "Some polarisation reaches 1 per μm at 5.49 eV, and each has done so by 5.76 eV. But they don't all reach it at once until 6.55 eV.", "Up to 12 eV, the mean ε₂, smoothed, has peaks of 1.7 at 6.9 eV, 2.1 at 9.6 eV and 2.1 at 10.6 eV.", "The onsets share the error of HSE06's gap. In our tests on crystals other than halides to which it gave 4 to 6 eV, HSE06 missed 14 measured band gaps by 0.4 eV on average, nearly always too narrow, and 28 edges of absorption by as much, either way."]}, "run_times": {"this_property": ["HSE06 single point with band energies (32 atoms, 18 k-points, bands at 9 k-points): 25 s on 16 vCPUs (AMD EPYC).", "r²SCAN+rVV10 single point with independent-particle optics, 2 runs (32 atoms, 60 k-points): 28 s (1 k-point for the optics, 59 empty bands) and 3.0 min (87 empty bands) on 16 vCPUs (AMD EPYC).", "Together these used 63 vCPU-minutes."]}}